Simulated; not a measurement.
{"formula": "CdCr2S4", "space_group": "Fd-3m", "property": "an insulator's band gap by Slater's half-occupation idea, a semilocal stand-in for GW", "method": {"name": "the DFT-1/2 method, starting from the crystal as relaxed in r²SCAN", "program": "VASP 6.6.1; Quantum ESPRESSO 7.5 for the free atoms' tabulated potentials", "run_in": "PBEsol-1/2", "in_general": "Ferreira, Marques and Teles's method (2008) adds to PBEsol the change in an atom's potential on losing half an electron, cut off to give the widest gap. It is self-consistent, without spin–orbit coupling. Against Tran and Blaha's measured gaps (2017), ours average 0.3 eV too wide for 32 semiconductors (at worst 1.0), and too narrow for five wide-gap oxides (0.5), seven wide-gap halides (1.0), and copper(I) oxide and halides (0.9). Quantum ESPRESSO's atomic code gives that change in the potential, and VASP the levels. Our own scripts trim the change, add it to the PAW data, choose the shells and radii, and find the band edges.", "caveats": ["The method is poor for magnets. In our tests the gaps of Fe₂O₃, MnO and NiO lay 0.6, 1.6 and 3.3 eV under the measured ones, Cr₂O₃'s wasn't widened, and CoO's and EuO's stayed closed. Both spins have the same correction here, but Doumont, Tran and Blaha (2019) did little better on the first five with one that depends on the spin. It can also err the other way: ferromagnetic GdN got a least direct gap of 1.9 eV, for a measured optical gap of 0.9 (Trodahl et al., 2007).", "Its base functional and its rule for d shells were kept here partly because the alternatives overshot measured gaps further, and this crystal may have been among those compared."]}, "notes": ["In plain PBEsol, the valence top's projection on the atoms' orbitals is 69% Cr d and 27% S p. Half an electron was taken from each of Cr 3d and S 3p.", "The method is poor for magnets. In our tests the gaps of Fe₂O₃, MnO and NiO lay 0.6, 1.6 and 3.3 eV under the measured ones, Cr₂O₃'s wasn't widened, and CoO's and EuO's stayed closed. Both spins have the same correction here, but Doumont, Tran and Blaha (2019) did little better on the first five with one that depends on the spin. It can also err the other way: ferromagnetic GdN got a least direct gap of 1.9 eV, for a measured optical gap of 0.9 (Trodahl et al., 2007)."], "caution": "Some of these results are doubtful; see the notes after them.", "structure": {"origin_choice": 2, "cell": {"a": 10.284}, "sites": [["Cd", "8a", 0.125, 0.125, 0.125], ["Cr", "16d", 0.5, 0.5, 0.5], ["S", "32e", 0.2652, 0.2652, 0.2652]], "relaxed_in": "r²SCAN", "starting_structure": "a measured one from the Crystallography Open Database"}, "values": {"band_gap_in_PBEsol-1/2_in_eV": 1.19, "excess_of_the_least_direct_gap_over_the_band_gap_in_PBEsol-1/2_in_eV": 0.09}, "notes_on_the_results": {"notes": ["Band gap in PBEsol-1/2, by VASP, on the structure and in the magnetic order that r²SCAN gave: 1.19 eV, from the top of the valence bands at a point near k = (0.66, 0.66, 0) in the majority spin to the bottom of the conduction bands at Γ in the other. The least direct gap within one spin is 1.28 eV, at a point near k = (0.89, 0, 0). It began from free atoms with the ground state's moments, so a shell that has a choice of orbitals may have filled others than the ground state's. Here k is in the reciprocal axes of the conventional cell.", "The radii were scanned on a coarser k-mesh, where plain PBEsol gives a gap of 0.36 eV. With Cr 3d's potential cut off at 1.43, 1.67 and 1.96 Å, the gap is 1.11, 1.19 and 1.18 eV, against 1.10 without it, so 1.78 Å was taken, at the peak of a curve through those. With S 3p's potential cut off at 1.40, 1.64 and 1.91 Å, the gap is 1.11, 1.19 and 1.05 eV, against 0.26 without it, so 1.60 Å was taken, at the peak of a curve through those.", "With the correction, the projection is 67% Cr d and 28% S p at the valence top, and 69% Cr d and 22% Cd s at the conduction bottom. Both edges have much Cr d in them. The correction lowers all of a shell's orbitals alike, so the method is unreliable for such a gap.", "Band gap in r²SCAN itself, by our DFT code in the ground state: 1.31 eV, from the top of the valence bands at a point near k = (0.33, 0.33, 0) in the majority spin to the bottom of the conduction bands at Γ in the other.", "Moments within atomic spheres in PBEsol-1/2: Cr 2.80 μB (r²SCAN has 2.81)."], "on_the_method": {"caveats": ["The least direct gap within one spin is 1.28 eV, at a point near k = (0.89, 0, 0). It began from free atoms with the ground state's moments, so a shell that has a choice of orbitals may have filled others than the ground state's.", "With the correction, the projection is 67% Cr d and 28% S p at the valence top, and 69% Cr d and 22% Cd s at the conduction bottom. Both edges have much Cr d in them. The correction lowers all of a shell's orbitals alike, so the method is unreliable for such a gap."]}}, "run_times": {"this_calculation": ["VASP, PBEsol-1/2 ground state and band-edge search, with the coarser runs that choose the correction (14 atoms, 4×4×4 k-mesh, spin-polarised): 27 min on 16 vCPUs (AMD EPYC)."]}}